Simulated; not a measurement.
{"formula": "Pd3Pt2Au2", "space_group": "P-1", "property": "Bader charges", "method": {"name": "r²SCAN, with Bader's analysis of the density", "program": "our DFT code", "known_error": "In our tests on over 100 crystals, our DFT code's and VASP's mean charges of an element differed by 0.01 e in the median, and by about 0.3 e at most, in perchlorates, where our DFT code's match a calculation with all the electrons."}, "notes": ["A Bader charge is not an oxidation state: in a salt it's usually smaller, and in an alloy it also counts how the atoms share the space.", "Our own script averages the atoms' charges, and gives any maximum of the density on a bond between two like atoms of a non-metal or metalloid to those atoms.", "Electrons between the atoms, as in an electride, count as an atom's unless the density has a maximum there.", "The values leave out spin–orbit coupling."], "caution": "The crystal's structure or ground state is in some doubt; see the notes after the results.", "structure": {"cell": {"a": 4.838, "b": 4.866, "c": 4.912, "alpha": 99.59, "beta": 99.15, "gamma": 100.16}, "sites": [["Pd", "1a", 0, 0, 0], ["Pd", "2i", 0.4329, 0.8598, 0.7158], ["Pt", "2i", 0.2834, 0.5714, 0.134], ["Au", "2i", 0.1466, 0.2869, 0.5715]], "relaxed_in": "r²SCAN", "starting_structure": "a calculated one from the Alexandria database"}, "values": {"mean_charges_e": {"Pd": 0.11, "Pt": -0.11, "Au": -0.05}, "mean_basin_volumes_Å3": {"Pd": 14.6, "Pt": 16.7, "Au": 16.5}}, "ground_state": {"method": "r²SCAN", "program": "our DFT code", "energy_above_hull_meV_per_atom": 63, "magnetic_order": "ferromagnetic", "kind_of_order_is_decided_in_this_method": false}, "notes_on_the_results": {"notes": ["The remaining notes are on the crystal's structure and ground state.", "The magnetic order is undecided, since the lowest states are too close to rank with confidence. DFT often gives a metal weak moments that the real one lacks, so this one's may not be real.", "The moments vanish in a run with spin–orbit coupling, so the magnetic order that is given may exist only without it."]}, "run_times": {"this_property": ["Our DFT code, r²SCAN single point with Bader charges (7 atoms, 910 k-points, spin-polarised): 1.9 min on 16 vCPUs (AMD EPYC)."]}}